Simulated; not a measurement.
{"material": "amorphous Si₃₉Al₃₇B₂₄ oxynitride with 50% N", "family": "silicate glasses and oxynitrides", "design": {"base": "B", "second": "Al", "second_percent": 37, "third": "Si", "third_percent": 39, "fourth": null, "fourth_percent": 0, "nitrogen": 50}, "nominal_atomic_percent": {"Al": 15.7, "B": 10.19, "N": 28.78, "O": 28.78, "Si": 16.55}, "method": "One cell of this glass, which learned potentials quenched from the melt and DFT then relaxed. One cell's values scatter about the glass's. Springs kept the hot anions from pairing. So fast a quench leaves more disorder than a real glass has, and the composition may really crystallise or unmix. VASP then calculated the cells in r²SCAN+rVV10 at one k-point, without spin. A cell counts as relaxed if no force is over 0.15 eV/Å. A learned potential proposes how the ions follow a strain or a field, and directions in which it slides are pinned. That can leave one cell's modulus a fifth too high. The moduli are Voigt's averages, an upper bound. Neighbours are counted within 1.32 times the cation's usual distance to its three nearest anions, and their means are over the cations. The mean bond length averages each kind of bond's median. The formation energy is from the elements' crystals and molecules, whose runs had their own cutoff and k-meshes, with no correction. The electrons' responses are plain r²SCAN's. The spectrum is of independent electrons on a finer mesh, with the empty bands raised by HSE06's shift. Tauc's line is fitted where α is 30,000 to 200,000 per cm, and no gap is given where it ends well below the cells' lowest transitions. The index is at 633 nm, from ε∞ in a finite field, with that spectrum's dispersion.", "check_against_measurements": {"summary": "Against measurements on dense films and bulk glasses of oxides and oxynitrides, this method's mean error, and its root-mean-square error in a change, were: density 1% low and 5% (45 cases); Young's modulus 18% low and 21% (29 cases); index 1% high and 3% (34 cases); dielectric constant κ 3% low and 37% (76 cases); Tauc gap 13% low and 23% (31 cases, and 1 with no value). Over amorphous materials of all sorts, they were 1% high and 2% for 50 bond lengths, and 1% high and 13% for 53 coordination numbers. No formation energy or thermal conductivity was compared.", "properties": {"density": {"bar": "met", "least_change_taken_as_resolved": "12%"}, "Young's modulus": {"bar": "missed, with an error in a change of 21% (23% among films), against a bar of 11% and 64% for predicting no change", "least_change_taken_as_resolved": "26%"}, "refractive index": {"bar": "missed, with an error in a change of 4.1% among films, against a bar of 3.5% and 19% for predicting no change", "least_change_taken_as_resolved": "7%"}, "dielectric constant κ": {"bar": "missed, with an error in a change of 37% (45% among films), against a bar of 15% and 90% for predicting no change", "least_change_taken_as_resolved": "57%"}, "Tauc gap": {"bar": "missed, with an error in a change of 23%, against a bar of 9% and 39% for predicting no change", "least_change_taken_as_resolved": "26%"}, "mean bond length": {"bar": "missed, with an error in a change of 2.7% among films, against a bar of 2% and 22% for predicting no change", "least_change_taken_as_resolved": "4%"}, "mean coordination number": {"bar": "missed, with an error in a change of 13% (15% among films), against a bar of 10% and 69% for predicting no change", "least_change_taken_as_resolved": "17%"}}}, "atoms_in_the_cell": {"Al": 16, "B": 10, "N": 28, "O": 29, "Si": 16}, "density_g_per_cm3": 2.791, "youngs_modulus_gpa": 184.1, "mean_coordination": 3.952, "mean_bond_length_angstrom": 1.71, "formation_energy_ev_per_atom": -1.977, "static_dielectric_constant": 7.424, "refractive_index": 1.808, "tauc_gap_ev": 5.097, "bulk_modulus_gpa": 128.22, "shear_modulus_gpa": 73.015, "electronic_dielectric_constant": 3.198, "hse06_gap_between_levels_at_gamma_ev": 4.239, "failures": [], "structure_from_the_learned_potential": {"cubic_cell_side_angstrom": 10.322, "positions_angstrom": {"Al": [[2.737, 5.228, 7.43], [8.766, 0.718, 8.829], [8.014, 5.436, 6.37], [3.892, 1.864, 0.506], [4.531, 7.148, 9.342], [8.031, 5.412, 0.722], [8.54, 1.567, 3.016], [3.719, 9.237, 5.417], [1.02, 2.298, 1.731], [5.76, 4.732, 7.868], [4.768, 4.813, 0.636], [3.844, 9.768, 8.479], [0.933, 2.073, 4.423], [2.912, 6.396, 4.763], [6.08, 6.892, 4.976], [0.163, 4.742, 2.598]], "B": [[4.75, 5.666, 3.309], [8.37, 9.378, 3.628], [8.19, 7.721, 1.787], [2.398, 0.985, 6.65], [0.219, 10.244, 2.282], [8.587, 5.54, 3.842], [8.136, 9.929, 6.339], [9.184, 2.937, 5.59], [2.129, 7.647, 8.994], [4.622, 4.323, 5.425]], "N": [[2.242, 2.519, 0.412], [5.72, 9.429, 1.378], [4.704, 5.622, 4.841], [7.935, 3.471, 5.957], [7.673, 6.078, 4.681], [9.774, 2.28, 9.053], [5.579, 8.556, 5.933], [5.305, 4.606, 2.425], [6.545, 3.03, 8.069], [3.308, 10.244, 6.882], [9.722, 5.813, 7.018], [8.309, 0.823, 7.074], [0.221, 4.108, 0.8], [7.17, 7.008, 1.096], [9.252, 10.184, 2.898], [6.542, 6.313, 7.142], [0.743, 9.657, 1.04], [1.954, 5.34, 5.81], [4.792, 10.052, 4.044], [1.335, 4.409, 8.593], [2.793, 8.817, 9.628], [7.765, 9.901, 4.87], [0.178, 3.249, 6.217], [5.654, 8.705, 8.811], [5.031, 3.123, 0.015], [3.056, 6.806, 8.294], [7.728, 3.616, 0.271], [0.715, 7.405, 9.298]], "O": [[5.382, 7.115, 3.196], [9.898, 5.106, 4.378], [3.287, 5.852, 3.062], [1.825, 1.736, 7.71], [2.769, 5.246, 0.604], [9.152, 9.497, 9.478], [7.014, 2.356, 3.155], [3.301, 0.133, 1.549], [4.603, 6.888, 0.806], [4.578, 0.558, 9.689], [1.156, 3.351, 3.189], [4.909, 3.213, 4.682], [4.298, 4.326, 6.838], [9.434, 2.136, 4.46], [7.069, 0.934, 9.822], [0.945, 6.236, 2.343], [2.667, 7.99, 1.807], [1.071, 0.896, 2.868], [7.966, 8.736, 7.061], [9.474, 2.005, 1.498], [6.016, 1.165, 6.019], [9.409, 7.766, 1.222], [4.75, 1.791, 2.283], [8.703, 5.188, 2.481], [7.866, 8.243, 3.034], [8.961, 5.777, 9.585], [5.269, 5.503, 9.347], [2.682, 8.054, 4.835], [2.071, 1.249, 5.359]], "Si": [[1.706, 4.055, 10.291], [7.161, 2.14, 6.751], [5.568, 3.071, 3.134], [5.941, 9.985, 10.042], [0.357, 4.993, 5.877], [2.378, 9.272, 0.885], [4.705, 0.113, 2.459], [6.078, 10.097, 5.143], [2.41, 6.414, 1.821], [10.213, 5.98, 8.632], [0.626, 2.833, 7.891], [10.124, 8.574, 0.018], [9.318, 3.063, 0.19], [6.495, 8.037, 7.341], [6.527, 2.751, 9.737], [5.754, 7.658, 1.683]]}}, "structure_relaxed_by_dft": {"cubic_cell_side_angstrom": 10.316, "positions_angstrom": {"Al": [[2.74, 5.212, 7.432], [8.757, 0.72, 8.819], [8.013, 5.436, 6.358], [3.882, 1.857, 0.507], [4.521, 7.147, 9.35], [8.027, 5.418, 0.713], [8.538, 1.56, 3.027], [3.71, 9.238, 5.418], [1.01, 2.307, 1.729], [5.758, 4.728, 7.88], [4.761, 4.814, 0.644], [3.861, 9.757, 8.478], [0.933, 2.047, 4.402], [2.918, 6.391, 4.769], [6.07, 6.899, 4.971], [0.154, 4.744, 2.608]], "B": [[4.755, 5.657, 3.317], [8.368, 9.362, 3.61], [8.185, 7.711, 1.761], [2.397, 0.98, 6.652], [0.216, 10.233, 2.259], [8.575, 5.563, 3.839], [8.14, 9.936, 6.328], [9.178, 2.935, 5.595], [2.141, 7.639, 8.977], [4.618, 4.311, 5.428]], "N": [[2.236, 2.519, 0.411], [5.723, 9.429, 1.38], [4.709, 5.611, 4.846], [7.933, 3.485, 5.953], [7.67, 6.104, 4.684], [9.761, 2.283, 9.049], [5.568, 8.545, 5.938], [5.299, 4.6, 2.431], [6.535, 3.027, 8.068], [3.305, 10.235, 6.889], [9.722, 5.818, 7.0], [8.313, 0.84, 7.057], [0.219, 4.101, 0.811], [7.158, 7.006, 1.07], [9.252, 10.175, 2.89], [6.547, 6.301, 7.148], [0.746, 9.662, 1.009], [1.969, 5.308, 5.8], [4.788, 10.043, 4.042], [1.322, 4.416, 8.593], [2.819, 8.796, 9.626], [7.762, 9.891, 4.857], [0.173, 3.252, 6.228], [5.654, 8.699, 8.809], [5.021, 3.123, 0.017], [3.067, 6.796, 8.277], [7.717, 3.624, 0.274], [0.724, 7.396, 9.285]], "O": [[5.385, 7.118, 3.203], [9.891, 5.11, 4.378], [3.289, 5.857, 3.071], [1.824, 1.741, 7.713], [2.766, 5.242, 0.616], [9.139, 9.488, 9.459], [7.005, 2.333, 3.155], [3.305, 0.137, 1.541], [4.587, 6.889, 0.82], [4.585, 0.559, 9.686], [1.146, 3.353, 3.196], [4.897, 3.197, 4.682], [4.3, 4.32, 6.849], [9.431, 2.122, 4.47], [7.075, 0.932, 9.809], [0.946, 6.23, 2.346], [2.655, 7.999, 1.825], [1.074, 0.896, 2.85], [7.956, 8.74, 7.053], [9.459, 2.007, 1.503], [6.012, 1.157, 6.028], [9.408, 7.761, 1.201], [4.74, 1.797, 2.283], [8.691, 5.206, 2.475], [7.86, 8.227, 3.012], [8.964, 5.768, 9.574], [5.264, 5.504, 9.357], [2.675, 8.048, 4.839], [2.055, 1.226, 5.357]], "Si": [[1.7, 4.054, 10.29], [7.156, 2.149, 6.742], [5.565, 3.064, 3.135], [5.95, 9.977, 10.037], [0.366, 4.987, 5.868], [2.378, 9.265, 0.88], [4.704, 0.119, 2.459], [6.073, 10.085, 5.141], [2.413, 6.417, 1.831], [10.207, 5.983, 8.613], [0.62, 2.833, 7.895], [10.125, 8.565, 10.313], [9.303, 3.062, 0.194], [6.499, 8.023, 7.339], [6.517, 2.761, 9.734], [5.754, 7.658, 1.689]]}}, "run_times": ["melt and quench on the learned potential PET-MAD-S 1.6 (with VASP's single points, to correct its pressure), 6 runs (99 to 104 atoms): 5,905 to 7,288 s each on 4 vCPUs (AMD EPYC).", "r²SCAN+rVV10 relaxation in VASP, 6 runs (99 to 104 atoms): 185 to 1,720 s each on 16 vCPUs (AMD EPYC, Intel Xeon).", "r²SCAN response to a field in VASP, 4 runs (99 to 104 atoms): 699 to 1,099 s each on 16 vCPUs (AMD EPYC).", "r²SCAN response to a field in VASP (again, by damped steps, as the Born charges had missed their sum rule) (99 atoms): 950 s on 16 vCPUs (Intel Xeon).", "r²SCAN+rVV10 force constants in VASP, 4 runs (99 to 104 atoms): 367 to 497 s each on 16 vCPUs (AMD EPYC, Intel Xeon).", "r²SCAN+rVV10 elastic constants in VASP, 6 runs (99 to 104 atoms): 611 to 1,123 s each on 16 vCPUs (AMD EPYC, Intel Xeon).", "HSE06 levels in VASP, 4 runs (99 to 104 atoms): 87 to 286 s each on 16 vCPUs (AMD EPYC).", "r²SCAN optical spectrum in VASP, 4 runs (99 to 104 atoms): 322 to 475 s each on 16 vCPUs (AMD EPYC)."]}